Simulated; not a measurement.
{"formula": "FeInIrO6", "space_group": "P-31c", "property": "band gap and magnetic moments under pressure", "method": {"name": "r²SCAN+U (U = 2.5 eV on Fe), from cells of slightly less and more volume with the shape and atoms relaxed, at 0 K", "program": "dft", "known_error": "In our tests of r²SCAN on nine mostly stiff crystals without moments, the gap's dE/d ln V was on average 1.0 eV from the measured one and its dE/dP 7 meV per GPa, though a soft crystal's error per GPa can be many times that, and those tests say nothing of a magnet's slopes."}, "notes": ["The remaining notes are on the crystal's structure and ground state.", "The ground state's band edges weren't searched for again with spin–orbit coupling, so its gap with that may be too wide. The ground state's two gaps alone don't show whether spin–orbit coupling has inverted the bands.", "The magnetic orders were compared without spin–orbit coupling, which is strong on Ir, and can change which is lowest.", "r²SCAN+U can choose the wrong magnetic order, or give one to a crystal that really has none."], "caution": "Some of these results are doubtful; see the notes after them.", "structure": {"cell": {"a": 5.203, "c": 8.589}, "sites": [["Fe", "2b", 0, 0, 0], ["In", "2c", "1/3", "2/3", 0.25], ["Ir", "2d", "2/3", "1/3", 0.25], ["O", "12i", 0.0318, 0.3521, 0.6244]], "relaxed_in": "r²SCAN+U (U = 2.5 eV on Fe)", "starting_structure": "a calculated one from the Alexandria database"}, "values": {"gap_slope_with_pressure_meV_per_GPa": -6.7, "gap_slope_with_log_volume_eV": 1.15, "least_direct_gap_slope_with_log_volume_eV": 0.77, "log_moment_slope_with_log_volume": 0.27, "hydrostatic_bulk_modulus_GPa": 172}, "ground_state": {"method": "r²SCAN+U", "program": "dft", "energy_above_hull_meV_per_atom": 145, "band_gap_eV": 0.26, "band_gap_with_spin_orbit_eV": 0.17, "magnetic_order": "antiferromagnetic", "kind_of_order_is_decided_in_this_method": false}, "notes_on_the_results": {"notes": ["With 1% less and more volume (steps of 0.01 in ln V), and the shape and atoms relaxed, in the same magnetic order, the pressure changes by +1.76 and −1.68 GPa, which is a bulk modulus of 172 GPa. Each 1% of volume changes a by 0.21% and c by 0.59%.", "The r²SCAN+U gap changes by −12 meV when squeezed and by +11 meV when stretched, so dE/d ln V is 1.15 eV and dE/dP is −6.7 meV per GPa.", "The least direct gap changes by −8 meV when squeezed and by +8 meV when stretched, so its dE/d ln V is 0.77 eV and its dE/dP is −4.5 meV per GPa.", "The integral of the spin density's size, which is 0.75 μB per atom, changes by −0.27% when squeezed and by +0.26% when stretched, so d ln m/d ln V is 0.27.", "A slope of under 1 eV in the volume is within the method's error, so even its sign is unsure.", "Spin–orbit coupling may invert the bands, and these values, which leave it out, could then be far off.", "The remaining notes are on the crystal's structure and ground state.", "The magnetic order is undecided, since the states that were compared may fill their orbitals differently.", "In its magnetic order, a distortion strains the crystal by up to 0.3% and shifts atoms by up to 0.02 Å, which is averaged out in the structure that is given.", "The crystal has moments on Ir, which has no U, and in our tests on such compounds so narrow a gap in r²SCAN+U was typically a seventh of HSE06's."]}, "run_times": {"this_property": ["r²SCAN+U relaxation in a fixed cell, 7 runs (36 atoms, 90 k-points, spin-polarised): from 33 s (1 step) to 81 s (6 steps) on 16 vCPUs (AMD EPYC), summing to 6.7 min.", "r²SCAN+U single point with band energies, 3 runs (36 atoms, 90 k-points, spin-polarised): from 62 s (bands at 132 k-points) to 79 s (bands at 138 k-points) on 16 vCPUs (AMD EPYC), summing to 3.6 min.", "Together these used 2.7 vCPU-hours."]}}